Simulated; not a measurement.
{"formula": "LiNb3O8", "space_group": "Cmcm", "property": "dielectric response", "method": {"name": "r²SCAN perturbation theory, at 0 K", "program": "dft", "known_error": "In our tests against measurements, in r²SCAN, electronic permittivities under 5, in transition metals' compounds, were typically 10% off (4 crystals), and static ones under 20 were 4% off (85, mostly measured at room temperature)."}, "notes": ["The indices and the reflectance, at normal incidence, hold well below the gap and above the vibrations, and the polarisability is by Clausius and Mossotti's relation. A single permittivity is a mean over directions, and the single index and the reflectance follow from the mean electronic permittivity. The principal indices are listed lowest first, and the birefringence is their spread.", "Tensors have x along a and y in the plane of a and b, and a Born tensor is that of the atom at its site's listed position, with a row for each direction of the field. An element's sites are numbered in the structure's order.", "The listed frequencies are harmonic, at Γ and transverse, with each degenerate set given once. Stability away from Γ wasn't calculated.", "The remaining notes are on the crystal's structure and ground state.", "In a wide-gap oxide of Ti, V, Nb, Ta, Mo or W, the gap in r²SCAN is typically 0 to 15% below the measured edge of absorption, by our tests."], "caution": "Some of these results are doubtful; see the notes after them.", "values": {"static_permittivity": 15.9, "electronic_permittivity": 3.88, "ionic_permittivity": 12.0, "refractive_index": 1.97, "principal_refractive_indices": [1.808, 2.043, 2.047], "birefringence": 0.239, "reflectance_below_the_gap": 0.107, "electronic_polarisability_Å3_per_formula_unit": 20.3, "static_permittivity_tensor": [[21.6, 0, 0], [0, 6.89, 0], [0, 0, 19.2]], "electronic_permittivity_tensor": [[4.19, 0, 0], [0, 3.27, 0], [0, 0, 4.17]], "born_charges_e": [{"site": "Li", "mean": 1.37, "tensor": [[0.77, 0, 0], [0, 2.0, 0], [0, 0, 1.34]]}, {"site": "Nb1", "mean": 5.71, "tensor": [[6.38, 0, 0], [0, 4.02, 0], [0, 0, 6.73]]}, {"site": "Nb2", "mean": 5.75, "tensor": [[6.62, 0, 0], [0, 4.29, -0.07], [0, -1.53, 6.33]]}, {"site": "O1", "mean": -2.66, "tensor": [[-5.01, 0, 0], [0, -1.45, 0], [0, 0, -1.51]]}, {"site": "O2", "mean": -2.47, "tensor": [[-1.29, 0, 0], [0, -1.74, 0], [0, 0, -4.36]]}, {"site": "O3", "mean": -1.68, "tensor": [[-0.74, 0, 0], [0, -2.29, 1.1], [0, 1.07, -2.02]]}, {"site": "O4", "mean": -2.32, "tensor": [[-1.11, 0, 0], [0, -2.04, -1.55], [0, -2.92, -3.82]]}, {"site": "O5", "mean": -2.72, "tensor": [[-5.2, 0, 0], [0, -1.37, 0.33], [0, 0.26, -1.59]]}], "infrared_active_frequencies_cm-1": [83, 115, 131, 161, 194, 218, 220, 227, 242, 247, 276, 289, 290, 305, 319, 362, 420, 445, 461, 484, 497, 524, 578, 589, 633, 792, 915, 938, 1017], "permittivity_that_each_adds": [0.1, 0.51, 0.42, 0.01, 0.25, 3.28, 0.16, 0.08, 2.81, 0.0, 0.06, 0.0, 0.1, 0.38, 0.0, 0.18, 0.0, 0.32, 0.12, 0.1, 1.81, 0.03, 0.88, 0.07, 0.0, 0.06, 0.18, 0.11, 0.0], "other_optical_frequencies_cm-1": [56, 74, 80, 84, 104, 120, 144, 150, 162, 172, 188, 188, 195, 229, 236, 239, 242, 250, 258, 266, 281, 296, 322, 324, 351, 425, 455, 459, 489, 490, 502, 549, 552, 563, 613, 637, 849, 889, 953, 993], "highest_polar_longitudinal_frequency_cm-1": 1021}, "measured": ["Measured on LiNb3O8 (P21/c): static permittivity 34.", "Measured on LiNb3O8 (P21/c): static permittivity 34 (ceramic, at microwave frequency)."], "structure": {"cell": {"a": 3.804, "b": 20.675, "c": 8.832}, "sites": [["Li", "4c", 0, 0.0139, 0.25], ["Nb", "4c", 0, 0.2596, 0.25], ["Nb", "8f", 0, 0.1274, 0.5562], ["O", "4c", 0, 0.788, 0.25], ["O", "4c", 0, 0.9208, 0.25], ["O", "8f", 0, 0.0645, 0.0746], ["O", "8f", 0, 0.2039, 0.0919], ["O", "8f", 0, 0.3469, 0.0909]], "relaxed_in": "r²SCAN", "starting_structure": "a guess, made by putting other elements into another crystal's structure, and relaxing or resizing it with learned potentials"}, "ground_state": {"method": "r²SCAN", "program": "dft", "energy_above_hull_meV_per_atom": 36, "magnetic_order": "none"}, "notes_on_the_results": {"notes": ["The k-mesh may be coarse for the vibrations. It wasn't refined further, since a small error in their forces would change the static permittivity by under 4%.", "Of the 12.0 that the ions add to the mean permittivity, 3.28 comes from the vibration at 218 cm⁻¹ (kinetic energy 59% Nb and 40% O), 2.81 from that at 242 cm⁻¹ (74% O and 22% Nb) and 1.81 from that at 497 cm⁻¹ (93% O). The lowest vibration that adds 0.1 or more is at 115 cm⁻¹ (64% Li, 21% O and 14% Nb), and adds 0.51. The polar vibrations' mean frequency, weighted by what each adds and taken over inverse squares, is 237 cm⁻¹. That leaves out those under 115 cm⁻¹, which together add only 0.10.", "The lowest optical vibration's kinetic energy is 72% Nb and 26% O, and the highest one's 89% O and 10% Nb.", "The structure's symmetry forbids piezoelectricity.", "The remaining notes are on the crystal's structure and ground state.", "The crystal lies 36 meV per atom above another structure of this formula, a measured one (COD 9015591) in space group P2_1/c."]}, "run_times": {"this_property": ["r²SCAN DFPT Γ-point phonons, permittivity and Born charges with their ground state (24 atoms, 36 k-points, further k-points of its own for the field's response): 49 s on 16 vCPUs (AMD EPYC)."]}}